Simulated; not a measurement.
{"material": "amorphous C₄₂H₂₉Si₂₉ at 2.034 g/cm³", "nominal_atomic_percent": {"C": 42.0, "H": 29.0, "Si": 29.0}, "how_its_cells_were_made": "Learned potentials (NEPs) cooled 6 melts of about 124 atoms (starting temperature 3400 to 3900 K) at 7.4 to 8.4 K/ps, at the stated density. Of several coolings of each, the amorphous one of lowest energy was annealed by the learned potential PET-MAD. The amorphous ones were 6 from the NEP fitted to PBEsol. VASP, in r²SCAN+rVV10 without spin, then relaxed each glass's atoms at 0 K. Springs hindered gas molecules from forming while it was hot. The density is an input. So fast a quench leaves far more dangling bonds than a real film has, and the composition may really crystallise or unmix.", "cell": "Number 6 of 6. One cell's values scatter about the glass's.", "atoms_in_the_cell": {"C": 52, "H": 36, "Si": 36}, "structure": {"method": "A learned potential's quench, last relaxed in r²SCAN+rVV10 by our DFT code.", "cubic_cell_side_angstrom": 11.093, "positions_angstrom": {"C": [[8.78, 8.25, 6.79], [1.27, 0.3, 6.36], [9.67, 2.93, 2.46], [10.64, 3.81, 10.58], [8.95, 8.22, 9.46], [6.16, 3.77, 9.58], [8.0, 5.42, 7.64], [9.21, 9.11, 5.64], [3.84, 6.66, 8.71], [1.09, 4.0, 10.36], [1.27, 2.35, 4.0], [8.61, 4.79, 4.54], [8.43, 10.84, 7.74], [9.1, 1.38, 10.82], [10.07, 8.73, 4.67], [3.68, 0.0, 7.67], [11.0, 6.44, 2.75], [5.11, 4.1, 6.67], [7.2, 9.72, 0.37], [10.48, 5.84, 8.08], [4.09, 3.01, 2.45], [5.44, 4.53, 10.42], [9.91, 4.14, 5.06], [3.74, 2.15, 10.79], [8.67, 6.3, 4.72], [0.83, 6.68, 10.76], [0.95, 0.93, 9.24], [2.83, 2.81, 7.82], [9.18, 5.07, 8.25], [5.83, 1.15, 8.65], [6.75, 0.1, 5.33], [8.8, 1.95, 9.48], [0.84, 6.33, 5.67], [4.4, 10.21, 10.53], [0.76, 5.14, 2.55], [7.72, 2.6, 6.83], [9.63, 1.09, 5.06], [0.63, 8.61, 7.94], [3.28, 5.39, 0.67], [5.92, 7.1, 6.26], [5.51, 7.36, 0.22], [7.11, 2.4, 3.6], [3.27, 0.27, 2.19], [1.07, 1.8, 1.01], [10.91, 3.09, 7.35], [5.98, 8.98, 8.57], [2.56, 6.05, 8.1], [8.67, 0.04, 2.3], [9.8, 11.0, 8.31], [3.25, 8.52, 6.59], [6.11, 1.35, 0.77], [4.97, 2.66, 6.02]], "H": [[5.3, 4.87, 5.91], [6.48, 10.82, 4.34], [0.98, 0.7, 1.06], [10.84, 10.32, 10.96], [1.71, 5.29, 3.08], [6.11, 10.67, 6.04], [0.59, 10.86, 3.7], [8.43, 7.37, 9.93], [5.07, 7.6, 1.19], [2.6, 10.5, 2.03], [8.04, 9.04, 0.44], [1.49, 7.54, 10.85], [3.63, 5.89, 1.59], [1.58, 5.99, 4.92], [10.36, 9.46, 3.92], [2.84, 0.06, 8.38], [10.14, 4.73, 10.92], [3.92, 0.02, 3.03], [1.9, 2.79, 4.79], [5.39, 6.68, 5.4], [0.45, 7.3, 2.33], [6.7, 9.62, 1.35], [3.57, 10.76, 4.95], [1.04, 8.52, 8.96], [8.18, 10.31, 2.84], [10.89, 7.01, 10.89], [9.66, 10.77, 2.01], [8.16, 6.86, 3.91], [7.43, 4.7, 1.9], [10.09, 6.38, 2.15], [4.09, 3.78, 3.23], [6.47, 6.88, 0.42], [7.79, 4.42, 5.17], [4.18, 2.64, 5.26], [3.43, 9.7, 10.43], [9.44, 8.81, 10.23]], "Si": [[1.87, 2.19, 10.4], [1.02, 5.58, 9.21], [3.38, 4.44, 7.49], [4.44, 6.13, 10.4], [5.02, 10.59, 8.76], [0.42, 0.78, 4.78], [5.56, 2.13, 10.16], [0.41, 10.52, 7.76], [10.97, 4.89, 6.49], [9.83, 3.4, 8.94], [9.52, 2.65, 6.13], [2.94, 10.32, 6.23], [8.15, 3.91, 2.95], [8.54, 10.84, 5.85], [7.83, 9.11, 8.19], [1.83, 7.43, 6.91], [2.35, 1.9, 2.47], [5.79, 2.22, 2.34], [10.36, 2.47, 0.79], [4.27, 0.55, 0.59], [4.14, 3.74, 0.66], [5.81, 8.97, 10.47], [7.76, 6.79, 6.32], [4.78, 7.83, 7.51], [4.29, 1.72, 7.51], [7.77, 0.38, 0.68], [1.45, 5.22, 0.69], [6.74, 4.06, 7.73], [10.44, 0.31, 9.97], [8.84, 1.49, 3.39], [11.05, 3.65, 3.51], [10.47, 6.94, 4.51], [10.08, 7.69, 8.06], [1.24, 1.9, 7.64], [6.6, 1.99, 5.42], [7.61, 1.32, 8.2]]}}, "density": {"method": "It's an input.", "g_per_cm3": 2.03}, "pressure": {"method": "The static pressure at that density, in r²SCAN+rVV10 by our DFT code.", "known_error": "It was within 1.5 GPa of VASP's in 19 films. It depends on the quench, and isn't a prediction of a deposited film's stress.", "gpa": -2.3}, "thermal_conductivity": {"method": "Calculated by the harmonic theory of Allen and Feldman, in r²SCAN+rVV10 without spin, by our plane-wave PAW DFT code. That relaxed the cell's atoms again at its volume, to 0.003 eV/Å, and found its force constants by perturbation theory, at 500 eV and the k-point (¼, ¼, ¼). They were interpolated to 4×4×4 wavevectors. The long-ranged forces of the Born charges are left out in this cell, where the filled and empty levels at that k-point, which may be a defect's, lie within 0.5 eV, and the levels there are smeared by 0.05 eV. A mode's diffusivity sums its couplings to the others by the heat flux, and we gave that sum's delta function a Gaussian's standard deviation of 1.8 meV, which is four spacings of the lower half of the modes. The modes have Bose–Einstein statistics, and the structure is frozen at every temperature. Anharmonicity, the long free paths of sound waves, any electrons' heat and a film's interfaces are left out.", "known_error": "It failed its check, and can read far too low. For 17 films of silicon nitride, silicon and carbon at room temperature, it gave a median 0.7 of the measured value, and 0.4 to 1.0 for eight in ten. It told them apart no better than one constant does. Hydrogenated silicon came out at a third of the measured value, and a bulk diamond-like carbon at under a tenth. Three carbon films read 0.8 to 1.5 at room temperature, and 0.4 to 0.9 at 100 K.", "cautions": ["Some of these results are doubtful; see the notes after them."], "at_300_k_w_per_m_k": 0.761, "along_x_y_and_z_at_300_k_w_per_m_k": [0.83, 0.78, 0.674], "by_temperature_w_per_m_k": {"100 K": 0.332, "150 K": 0.499, "200 K": 0.618, "250 K": 0.702, "300 K": 0.761, "400 K": 0.837, "500 K": 0.88, "600 K": 0.906}, "notes_on_the_results": {"cautions": ["In this cell, halving or doubling the Gaussian changes the value at 100 K by 14%."]}}, "run_times": ["r²SCAN+rVV10 relaxation, perturbation theory and Allen–Feldman sums in our DFT code (124 atoms): 547 s on 16 vCPUs (AMD EPYC)."]}